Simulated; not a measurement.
{"formula": "LiYO2", "space_group": "P2_1/c", "property": "band gap", "method": {"name": "HSE06, without phonons or spin–orbit coupling, but for the values that name the coupling", "program": "dft"}, "notes": ["Coordinates of k are in the reciprocal axes of the conventional cell.", "The remaining notes are on the crystal's structure and ground state.", "A real form can lie above another if it is made at high pressure or temperature. DFT can also misrank two forms, as r²SCAN puts rutile above anatase, and hcp Co above bcc."], "caution": "The crystal's structure or ground state is in some doubt; see the notes after the results.", "values": {"band_gap_eV": 5.8, "gap_type": "direct", "valence_top_at": "Γ", "conduction_bottom_at": "Γ", "least_direct_gap_eV": 5.8, "band_gap_with_spin_orbit_eV": 5.79}, "structure": {"cell": {"a": 6.2, "b": 6.099, "c": 6.31, "beta": 119.65}, "sites": [["Li", "4e", 0.203, 0.1596, 0.4259], ["Y", "4e", 0.2693, 0.6321, 0.5254], ["O", "4e", 0.0487, 0.6063, 0.7371], ["O", "4e", 0.4839, 0.1772, 0.1458]], "relaxed_in": "r²SCAN", "starting_structure": "a calculated one from the Materials Project"}, "ground_state": {"method": "r²SCAN", "program": "dft", "energy_above_hull_meV_per_atom": 15, "band_gap_eV": 4.85, "magnetic_order": "none"}, "notes_on_the_results": {"notes": ["The valence bands are as high at a point near k = (0.24, 0, −0.3), to within 0.01 eV.", "The gap with spin–orbit coupling is HSE06's, less the 0.01 eV that the coupling takes from the gap in r²SCAN on this structure.", "The remaining notes are on the crystal's structure and ground state.", "The crystal lies 15 meV per atom above another structure of this formula, one built by analogy with a form of LiDyO₂, in space group Pnma."], "on_the_method": {"known_error": "In our tests on crystals other than halides to which it gave 4 to 6 eV, HSE06 missed 14 measured band gaps by 0.4 eV on average, nearly always too narrow, and 28 edges of absorption by as much, either way."}}, "run_times": {"this_property": ["HSE06 single point with band energies (16 atoms, 3×3×3 k-mesh, bands at 8 k-points): 14 s on 16 vCPUs (AMD EPYC).", "r²SCAN+SOC single point with band energies (16 atoms, 48 k-points, with a search for the band edges over many further k-points): 8 s on 16 vCPUs (AMD EPYC).", "Together these used 5.9 vCPU-minutes.", "Of these, the runs added for a study of the band edges with spin–orbit coupling (methods run: r²SCAN+SOC) used 2.1 vCPU-minutes.", "A calculation may also rest on runs that weren't added for it."]}}